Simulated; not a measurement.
{"material": "ZrO2 with Sn on 6.25% of the cation sites, as a (001) film at 0% biaxial strain", "wanted": "its permittivity, stiffness and piezoelectric constants", "series": ["ZrO2 with 2 X on cation sites, in a cell of 32 formula units, as a (001) film at 0% strain: the element X changes", "Fluorite oxides with 2 Sn on cation sites, in a cell of 32 formula units, as a (001) film at 0% strain: the host changes", "ZrO2 with 2 Sn on cation sites, in a cell of 32 formula units, as a (001) film: the strain changes"], "method": "Plane-wave PAW DFT in our DFT code, at 0 K, in a neutral periodic cell of 32 formula units, Zr30Sn2O64, with a smooth cutoff centred at 570 eV (510 in HSE06). Structures were searched with the learned potential PET-MAD, and relaxed on the forces of r²SCAN+rVV10. The cations are in one fixed quasi-random arrangement. The search for the tetragonal phase leans against forms in which Hf and Zr lose their eighth bond, so such a form can lie lower. The film is a bulk cell with no surfaces, whose plane is held at this strain from the same composition's stress-free polar phase (positive is tensile). It can stretch and shear out of that plane. The other phases are clamped to that plane, each in the lowest of the orientations that fit it best. One that wasn't found may last in an orientation that fits less well. Values in r²SCAN, PBEsol and LDA are each relaxed again in that functional, on its own lattice. Gaps are between the last filled and the first empty level on four k-points that include Γ, after a search for lower electronic states, and HSE06's are on the r²SCAN+rVV10 structures. Optical permittivities and Born charges are by perturbation theory, on k-points that our DFT code refines. The ions' harmonic response, the stiffness and the Berry phases are by finite differences on the k-point (¼, ¼, ¼).", "definitions": "Permittivities are relative and at fixed strain, stiffnesses are at fixed field, and piezoelectric constants are the proper ones. All are those of one domain, with no part from moving walls, hopping defects or a change of phase. Axes 1, 2 and 3 are x, y and z, which lie along or near each cell's a, b and c. In the polar phase a is the long axis, and c points along the polarisation as counted from the fluorite structure. The tetragonal phase has a cell like the fluorite's, and its fourfold axis is that of its largest shift, which is usually a. d33f is along the normal of the film, with the plane across it clamped. A mean is a third of the trace. Stiffnesses are the slopes of the stress in the strained state, and C13 is that of σ3. The effective polar frequency is that at which one vibration with all the Born charges' strength would give the ions' part of the permittivity. The shifts are means along axis 3, for a field or a strain along it, and linearity is tested only there. Coordinations are Hoppe's effective ones.", "known_errors": ["Mean errors of r²SCAN+rVV10 against measurements at room temperature, with marks that were set beforehand: monoclinic and polar fluorites' static permittivity, 17% on 4 values (mark 25%); bulk yttria-stabilised zirconia's static permittivity, 21% on 4 values (mark 20%) and 44% on 1 change with doping, which misses; doped tetragonal and cubic films' static permittivity, 41% on 6 values (mark 25%), which misses; yttria-stabilised zirconia's optical permittivity, 9% on 1 value (mark 10%).", "For HfO2 and its alloys alone, the sizes were off by these amounts: static permittivity −31 to +145% (8 values).", "For ZrO2 and its alloys alone, the sizes were off by these amounts: static permittivity −11 to +27% (6 values); optical permittivity +9% (1 value).", "Laboratories differ by up to about half on these permittivities. Stiffnesses, piezoelectric constants, strained films and uncompensated vacancies weren't checked against measurements.", "Against denser k-meshes, in one or two doped cells, the semilocal permittivities, stiffnesses and e33 moved by 0.2% at most, and the shears' e by under 2%, but the one k-point splits tetragonal HfO2's two equal principal values by up to 6%.", "In 16 polar cells VASP, along our DFT code's patterns of shifts, differed on average by 2.9% in the ions' part of ε33, 3.7% in e33 and 0.6% in C33.", "In 3 doped hafnias, the standard deviation between two or three quasi-random arrangements was 0 to 2% in the monoclinic phase's mean static permittivity, 1 to 5% in the polar one's, 18 to 39% in the tetragonal one's and 7 to 43% in e33.", "In 5 doped zirconias, the standard deviation between two or three quasi-random arrangements was 0 to 1% in the monoclinic phase's mean static permittivity, 1 to 10% in the polar one's, 2 to 7% in the tetragonal one's and 3 to 32% in e33."], "phases": {"polar orthorhombic (Pca2₁)": {"mean_static_permittivity": {"r²SCAN+rVV10": 25.0, "r²SCAN": 25.9, "PBEsol": 26.3, "LDA": 24.3}, "static_permittivity_normal_to_the_film": {"r²SCAN+rVV10": 27.7, "r²SCAN": 29.0, "PBEsol": 28.3, "LDA": 26.0}, "static_permittivity_11_22_33": {"r²SCAN+rVV10": [20.8, 26.4, 27.7], "r²SCAN": [21.1, 27.7, 29.0], "PBEsol": [22.1, 28.4, 28.3], "LDA": [20.8, 26.2, 26.0]}, "mean_optical_permittivity": {"r²SCAN+rVV10": 5.03, "r²SCAN": 5.0, "PBEsol": 5.5, "LDA": 5.48}, "e33_C_per_m2": {"r²SCAN+rVV10": -2.06, "r²SCAN": -2.01, "PBEsol": -1.89, "LDA": -1.98}, "e31_C_per_m2": {"r²SCAN+rVV10": -2.45, "r²SCAN": -2.94, "PBEsol": -2.22, "LDA": -1.63}, "e32_C_per_m2": {"r²SCAN+rVV10": -2.18, "r²SCAN": -2.28, "PBEsol": -2.01, "LDA": -1.84}, "e15_C_per_m2": {"r²SCAN+rVV10": -0.36, "r²SCAN": -0.43, "PBEsol": -0.34, "LDA": -0.24}, "e24_C_per_m2": {"r²SCAN+rVV10": 0.61, "r²SCAN": 0.6, "PBEsol": 0.67, "LDA": 0.69}, "d33f_pm_per_V": {"r²SCAN+rVV10": -5.67, "r²SCAN": -5.56, "PBEsol": -5.34, "LDA": -5.4}, "C11_C22_C33_GPa": {"r²SCAN+rVV10": [332, 379, 366], "r²SCAN": [291, 374, 366], "PBEsol": [329, 367, 356], "LDA": [379, 388, 369]}, "C23_C13_C12_GPa": {"r²SCAN+rVV10": [118, 87, 127], "r²SCAN": [114, 70, 107], "PBEsol": [119, 93, 129], "LDA": [129, 115, 155]}, "C44_C55_C66_GPa": {"r²SCAN+rVV10": [87, 81, 123], "r²SCAN": [85, 73, 115], "PBEsol": [81, 77, 117], "LDA": [87, 88, 128]}, "gap_eV": {"r²SCAN+rVV10": 4.2, "r²SCAN": 4.21, "PBEsol": 3.56, "LDA": 3.61, "HSE06": 5.3}, "lattice_constants_A": {"r²SCAN+rVV10": [5.275, 5.057, 5.084], "r²SCAN": [5.297, 5.068, 5.1], "PBEsol": [5.263, 5.048, 5.074], "LDA": [5.217, 5.014, 5.032]}, "what_explains_them_in_r²SCAN+rVV10": {"angles_deg": [90.3, 90.0, 90.0], "volume_per_cation_site_A3": 33.9, "density_g_per_cm3": 6.119, "by_element": {"Sn": {"coordination": 6.4, "bond_A": 2.112, "bader_charge_e": 2.6, "mean_born_charge_e": 4.61, "shift_against_O_pm_per_MV_per_cm": 1.05, "shift_against_O_pm_per_percent_of_strain": -2.1}, "Zr": {"coordination": 6.7, "bond_A": 2.146, "bader_charge_e": 2.69, "mean_born_charge_e": 5.36, "shift_against_O_pm_per_MV_per_cm": 0.92, "shift_against_O_pm_per_percent_of_strain": -1.34}, "O": {"coordination": 3.4, "bond_A": 2.143, "bader_charge_e": -1.34, "mean_born_charge_e": -2.66}}, "mean_stress_in_the_plane_GPa": 0.0, "anions'_mean_polar_shift_A": 0.279, "effective_polar_frequency_per_cm": 303, "ions'_part_of_the_permittivity_33": {"linear": 22.8, "between fields of ±1 MV/cm": 22.8}, "with_the_ions_clamped": {"e33_C_per_m2": 0.64, "C33_GPa": 423}, "ions'_part_of_e33_C_per_m2": {"linear": -2.69, "between strains of ±0.5%": -2.7}}}, "tetragonal (P4₂/nmc)": {"orientation": "It has its fourfold axis in the film's plane.", "mean_static_permittivity": {"r²SCAN+rVV10": 55.0, "r²SCAN": 66.0, "PBEsol": 59.8, "LDA": 47.4}, "static_permittivity_normal_to_the_film": {"r²SCAN+rVV10": 77.8, "r²SCAN": 99.2, "PBEsol": 83.5, "LDA": 62.1}, "static_permittivity's_principal_values": {"r²SCAN+rVV10": [17.9, 62.4, 84.8], "r²SCAN": [17.7, 72.5, 107.8], "PBEsol": [19.4, 68.4, 91.6], "LDA": [20.6, 56.0, 65.6]}, "mean_optical_permittivity": {"r²SCAN+rVV10": 5.03, "r²SCAN": 5.0, "PBEsol": 5.51, "LDA": 5.51}, "gap_eV": {"r²SCAN+rVV10": 4.61, "r²SCAN": 4.63, "PBEsol": 3.95, "LDA": 3.95, "HSE06": 5.69}, "lattice_constants_A": {"r²SCAN+rVV10": [5.275, 5.057, 5.084], "r²SCAN": [5.297, 5.068, 5.098], "PBEsol": [5.263, 5.048, 5.071], "LDA": [5.217, 5.014, 5.027]}, "share_of_Hf_and_Zr_with_eight_bonds_of_those_that_vacancies_allow": {"r²SCAN+rVV10": 1.0, "r²SCAN": 1.0, "PBEsol": 1.0, "LDA": 1.0}, "what_explains_them_in_r²SCAN+rVV10": {"angles_deg": [90.7, 90.0, 90.0], "volume_per_cation_site_A3": 33.9, "density_g_per_cm3": 6.119, "by_element": {"Sn": {"coordination": 5.4, "bond_A": 2.056, "bader_charge_e": 2.58, "mean_born_charge_e": 4.42, "shift_against_O_pm_per_MV_per_cm": 2.42}, "Zr": {"coordination": 6.4, "bond_A": 2.144, "bader_charge_e": 2.7, "mean_born_charge_e": 5.41, "shift_against_O_pm_per_MV_per_cm": 3.07}, "O": {"coordination": 3.1, "bond_A": 2.138, "bader_charge_e": -1.34, "mean_born_charge_e": -2.68}}, "mean_stress_in_the_plane_GPa": 0.5, "anions'_mean_tetragonal_shift_along_a_b_c_A": [0.3, 0.0, 0.02], "effective_polar_frequency_per_cm": 192, "ions'_part_of_the_permittivity_33": {"linear": 72.6, "between fields of ±1 MV/cm": 72.4}}}, "monoclinic (P2₁/c)": {"orientation": "It has its long axis (when stress-free) along the film's normal and its twofold axis in the film's plane.", "mean_static_permittivity": {"r²SCAN+rVV10": 19.6, "r²SCAN": 20.1, "PBEsol": 20.5, "LDA": 19.3}, "static_permittivity_normal_to_the_film": {"r²SCAN+rVV10": 16.3, "r²SCAN": 16.7, "PBEsol": 16.9, "LDA": 16.0}, "static_permittivity's_principal_values": {"r²SCAN+rVV10": [16.0, 21.0, 21.8], "r²SCAN": [16.4, 21.8, 22.2], "PBEsol": [16.7, 21.9, 22.8], "LDA": [15.8, 20.4, 21.6]}, "mean_optical_permittivity": {"r²SCAN+rVV10": 4.9, "r²SCAN": 4.87, "PBEsol": 5.32, "LDA": 5.3}, "gap_eV": {"r²SCAN+rVV10": 4.08, "r²SCAN": 4.03, "PBEsol": 3.44, "LDA": 3.49, "HSE06": 5.14}, "lattice_constants_A": {"r²SCAN+rVV10": [5.275, 5.057, 5.272], "r²SCAN": [5.297, 5.068, 5.302], "PBEsol": [5.263, 5.048, 5.282], "LDA": [5.217, 5.014, 5.233]}, "what_explains_them_in_r²SCAN+rVV10": {"angles_deg": [98.4, 90.0, 90.0], "volume_per_cation_site_A3": 34.78, "density_g_per_cm3": 5.965, "by_element": {"Sn": {"coordination": 6.6, "bond_A": 2.118, "bader_charge_e": 2.6, "mean_born_charge_e": 4.61, "shift_against_O_pm_per_MV_per_cm": 0.55}, "Zr": {"coordination": 6.7, "bond_A": 2.142, "bader_charge_e": 2.68, "mean_born_charge_e": 5.29, "shift_against_O_pm_per_MV_per_cm": 0.46}, "O": {"coordination": 3.4, "bond_A": 2.14, "bader_charge_e": -1.34, "mean_born_charge_e": -2.62}}, "mean_stress_in_the_plane_GPa": -0.3, "effective_polar_frequency_per_cm": 348, "ions'_part_of_the_permittivity_33": {"linear": 11.7, "between fields of ±1 MV/cm": 11.7}}}}, "r²SCAN+rVV10_structure_of_the_polar_phase": {"cell_A": [[10.551, 0.0, 0.0], [0.0, 10.113, 0.0], [0.0, -0.05, 10.168]], "fractional_positions": {"Sn": "0.9797 0.9940 0.9946; 0.7697 0.4944 0.7440", "Zr": "0.9844 0.9915 0.5011; 0.0145 0.7595 0.7508; 0.0165 0.7593 0.2499; 0.9836 0.4909 0.0008; 0.9871 0.4925 0.4982; 0.0155 0.2595 0.7491; 0.0152 0.2562 0.2497; 0.7630 0.9917 0.7496; 0.7664 0.9917 0.2494; 0.7350 0.7558 0.9995; 0.7342 0.7598 0.4992; 0.7662 0.4911 0.2518; 0.7335 0.2600 0.9999; 0.7354 0.2587 0.5008; 0.4858 0.9905 0.0005; 0.4844 0.9924 0.5006; 0.5140 0.7564 0.7492; 0.5158 0.7578 0.2504; 0.4846 0.4902 0.0012; 0.4845 0.4923 0.5011; 0.5142 0.2590 0.7517; 0.5159 0.2582 0.2515; 0.2655 0.9919 0.7521; 0.2656 0.9908 0.2502; 0.2352 0.7579 0.0020; 0.2347 0.7592 0.5012; 0.2646 0.4922 0.7511; 0.2653 0.4906 0.2501; 0.2347 0.2559 0.9997; 0.2353 0.2582 0.5000", "O": "0.8650 0.8583 0.8744; 0.8834 0.8559 0.6243; 0.8657 0.8556 0.3733; 0.8886 0.8586 0.1225; 0.9320 0.5914 0.8197; 0.8165 0.5913 0.5670; 0.9347 0.5898 0.3195; 0.8167 0.5907 0.0722; 0.8614 0.3594 0.8725; 0.8848 0.3586 0.6240; 0.8667 0.3551 0.3743; 0.8845 0.3553 0.1237; 0.9329 0.0924 0.8185; 0.8161 0.0906 0.5705; 0.9340 0.0896 0.3212; 0.8171 0.0906 0.0688; 0.6150 0.8900 0.8737; 0.6332 0.8953 0.6239; 0.6158 0.8947 0.3740; 0.6368 0.8918 0.1240; 0.6829 0.6563 0.8181; 0.5659 0.6615 0.5683; 0.6838 0.6597 0.3195; 0.5666 0.6589 0.0697; 0.6113 0.3900 0.8782; 0.6366 0.3966 0.6299; 0.6163 0.3938 0.3776; 0.6345 0.3939 0.1270; 0.6819 0.1579 0.8206; 0.5665 0.1628 0.5692; 0.6848 0.1602 0.3198; 0.5678 0.1582 0.0719; 0.3643 0.8559 0.8750; 0.3839 0.8569 0.6252; 0.3659 0.8561 0.3752; 0.3872 0.8560 0.1249; 0.4321 0.5902 0.8209; 0.3167 0.5914 0.5713; 0.4338 0.5896 0.3202; 0.3158 0.5893 0.0712; 0.3631 0.3563 0.8749; 0.3850 0.3573 0.6252; 0.3658 0.3565 0.3752; 0.3848 0.3546 0.1250; 0.4335 0.0900 0.8213; 0.3166 0.0907 0.5712; 0.4342 0.0907 0.3211; 0.3176 0.0891 0.0697; 0.1130 0.8967 0.8800; 0.1337 0.8946 0.6275; 0.1159 0.8939 0.3770; 0.1390 0.8890 0.1285; 0.1820 0.6621 0.8196; 0.0664 0.6607 0.5704; 0.1836 0.6586 0.3216; 0.0669 0.6574 0.0703; 0.1140 0.3943 0.8743; 0.1351 0.3947 0.6237; 0.1161 0.3929 0.3736; 0.1341 0.3900 0.1241; 0.1834 0.1611 0.8182; 0.0659 0.1610 0.5689; 0.1839 0.1592 0.3200; 0.0674 0.1548 0.0691"}}, "run_times": ["one phase's search with PET-MAD, and its r²SCAN+rVV10 relaxations in our DFT code, 6 runs (96 atoms): 146 to 471 s each on 8 vCPUs (AMD EPYC).", "one phase's r²SCAN+rVV10 relaxations in our DFT code as a clamped film, with starts and steps from PET-MAD, 3 runs (96 atoms): 128 to 969 s each on 8 vCPUs (AMD EPYC, Intel Xeon).", "r²SCAN+rVV10 relaxations and responses to fields and strains, for 3 phases, in our DFT code (96 atoms): 2,325 s on 16 vCPUs (AMD EPYC).", "the phases relaxed again in r²SCAN, in our DFT code, with steps from PET-MAD (96 atoms): 387 s on 8 vCPUs (Intel Xeon).", "r²SCAN relaxations and responses to fields and strains, for 3 phases, in our DFT code (96 atoms): 1,419 s on 16 vCPUs (AMD EPYC).", "the phases relaxed again in PBEsol, in our DFT code, with steps from PET-MAD (96 atoms): 235 s on 8 vCPUs (Intel Xeon).", "PBEsol relaxations and responses to fields and strains, for 3 phases, in our DFT code (96 atoms): 2,190 s on 16 vCPUs (Intel Xeon).", "the phases relaxed again in LDA, in our DFT code, with steps from PET-MAD (96 atoms): 166 s on 8 vCPUs (Intel Xeon).", "LDA relaxations and responses to fields and strains, for 3 phases, in our DFT code (96 atoms): 1,634 s on 16 vCPUs (Intel Xeon).", "HSE06 single points in our DFT code, with a search for lower electronic states (96 atoms): 34 s on one H100."]}